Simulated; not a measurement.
{"formula": "GdMgCuAs2", "space_group": "P3m1", "property": "refractive index and optical absorption", "method": {"name": "r²SCAN by independent particles, moved to HSE06's gap, without excitons, local fields, phonons or spin–orbit coupling", "program": "dft", "known_error": "We have no test on magnets, and in our tests on 54 other crystals with direct gaps over 1.2 eV, it missed the refractive index measured below the gap by 3% on average."}, "notes": ["In a magnet one shift for all transitions is crude, and those within an ion's own shell, which colour many such crystals, are missing. r²SCAN misplaces the f levels of Gd, so the transitions from or to them are unreliable.", "The onsets share the error of HSE06's gap. In our tests on 80 compounds of Cu or Ag, HSE06 missed the measured gap by 0.35 eV on average, and was usually too narrow.", "The remaining notes are on the crystal's structure and ground state.", "r²SCAN can choose the wrong magnetic order, or give one to a crystal that really has none."], "caution": "Some of these results are doubtful; see the notes after them.", "structure": {"cell": {"a": 4.174, "c": 6.907}, "sites": [["Gd", "1a", 0, 0, 0], ["Mg", "1b", "1/3", "2/3", 0.4006], ["Cu", "1c", "2/3", "1/3", 0.6673], ["As", "1b", "1/3", "2/3", 0.7696], ["As", "1c", "2/3", "1/3", 0.2617]], "relaxed_in": "r²SCAN", "starting_structure": "a calculated one, made by putting other elements into a structure from the Materials Project or the Crystallography Open Database and relaxing it with the learned potential PET-OMat"}, "values": {"refractive_index_at_long_wavelengths": 3.56, "electronic_permittivity": 12.7, "refractive_index_at_589_nm": 4.64, "refractive_index_at_589_nm_by_polarisation": {"across c": 4.6, "along c": 4.72}, "birefringence_at_long_wavelengths": 0.031, "birefringence_at_589_nm": 0.242, "abbe_number": null, "onset_of_direct_absorption_at_1_per_μm_eV": 1.58, "onset_above_band_gap_eV": 0.78, "onset_of_direct_absorption_at_10_per_μm_eV": 1.87, "direct_absorption_at_589_nm_per_μm": 35, "efficiency_of_an_ideal_solar_cell_0.5_μm_thick_by_direct_absorption_percent": 15.7}, "ground_state": {"method": "r²SCAN", "program": "dft", "energy_above_hull_meV_per_atom": 10, "magnetic_order": "antiferromagnetic", "kind_of_order_is_decided_in_this_method": false}, "notes_on_the_results": {"notes": ["Every transition is moved up by 0.23 eV, which makes the least direct gap 0.98 eV, as in HSE06. The band gap in HSE06 is 0.80 eV, and without phonons nothing is absorbed between the two.", "The transition across r²SCAN's least direct gap is weak: its Kane energy 2|p|²/m is 0.13 eV, as a mean over polarisations (0.20 across c and 0.00 along c). That is summed over the 2 transitions within about 0.03 eV of the lowest. The first transition at that point whose mean Kane energy is 1 eV or more lies 1.08 eV higher.", "Direct absorption that is under 1 per μm, but can still matter in a thick piece, begins at the least direct gap of 0.98 eV.", "Some polarisation reaches 1 per μm at 1.16 eV, and at 1.75 eV all of them do, a spread of 0.58 eV. By axis, it is first reached at 1.54 eV across c and 1.75 eV along c. In between, the strongest absorption falls back to 1.7 per μm, at 1.44 eV.", "Up to 8 eV, the mean ε₂, smoothed by 0.1 eV, has peaks of 17 at 2.3 eV and 13 at 3.3 eV.", "Light of 589 nm lies above the direct gap, so the index there is the real part of a complex one, which we haven't tested and which can change fast with the wavelength. The mean index doesn't rise from 656 nm to 486, where it is 5.23 and 3.67, so it has no Abbe number.", "Sunlight (AM1.5G) offers 54.5 mA/cm² above the band gap of 0.80 eV, of which a film 500 nm thick on a mirror, with no reflection at its front, absorbs 33.9 by direct transitions. With only the radiative loss of a perfect absorber with that gap, a film's efficiency would be 15.7%.", "The order of its spins splits polarisations that the given structure makes alike, so the spread of the onsets is unsure, and the birefringence may owe something to that order.", "The remaining notes are on the crystal's structure and ground state.", "The magnetic order is undecided, since the lowest states are too close to rank with confidence.", "The gap depends on the order: in r²SCAN and on the same k-points, another state, with a net moment of 7.0 μB per formula unit, has a gap that is 0.29 eV narrower.", "At its size, the gap in r²SCAN is typically 20 to 40% too narrow, by our tests, and can be under half the real one."]}, "run_times": {"this_property": ["HSE06 single point with band energies, 2 runs (10 atoms, 45 k-points, bands at 6 k-points, spin-polarised): 84 to 96 s each on 16 vCPUs (Intel Xeon).", "PBEsol+U single point, 2 runs (10 atoms, 18 k-points, spin-polarised): 7 to 9 s each on 4 vCPUs (Intel Xeon).", "PBEsol+U search for the lowest filling of the orbitals (10 atoms, 18 k-points, spin-polarised, light settings): 9 s on 4 vCPUs (Intel Xeon).", "r²SCAN single point with independent-particle optics (10 atoms, 288 k-points, 142 bands, k·p interpolation between the k-points, spin-polarised): 69 s on 16 vCPUs (AMD EPYC).", "r²SCAN single point with independent-particle optics (10 atoms, 288 k-points, 1 k-point for the optics, 39 empty bands, spin-polarised): 32 s on 16 vCPUs (AMD EPYC).", "Together these used 77 vCPU-minutes."]}}